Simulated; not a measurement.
{"formula": "Ca4Mg3H14", "space_group": "P-62m", "property": "dielectric response", "method": {"name": "r²SCAN perturbation theory, at 0 K", "program": "dft", "known_error": "In our tests against measurements, in r²SCAN, electronic permittivities of main-group and closed-shell compounds were typically 4% too high (65 crystals), and static ones under 20 were 4% off (85, mostly measured at room temperature)."}, "notes": ["The indices and the reflectance, at normal incidence, hold well below the gap and above the vibrations, and the polarisability is by Clausius and Mossotti's relation. A single permittivity is a mean over directions, and the single index and the reflectance follow from the mean electronic permittivity. The principal indices are listed lowest first, and the birefringence is their spread.", "Tensors have x along a and y in the plane of a and b, and a Born tensor is that of the atom at its site's listed position, with a row for each direction of the field. An element's sites are numbered in the structure's order.", "The listed frequencies are harmonic, at Γ and transverse, with each degenerate set given once. Stability away from Γ wasn't calculated.", "The static permittivity is for a cell that keeps its shape, so it leaves out any part from a piezoelectric strain.", "The remaining notes are on the crystal's structure and ground state.", "The gap in r²SCAN is typically 20 to 30% too narrow, by our tests."], "values": {"static_permittivity": 13.0, "electronic_permittivity": 4.02, "ionic_permittivity": 9.01, "refractive_index": 2.01, "principal_refractive_indices": [1.963, 2.026, 2.026], "birefringence": 0.063, "reflectance_below_the_gap": 0.112, "electronic_polarisability_Å3_per_formula_unit": 27.4, "static_permittivity_tensor": [[14.2, 0, 0], [0, 14.2, 0], [0, 0, 10.7]], "electronic_permittivity_tensor": [[4.11, 0, 0], [0, 4.11, 0], [0, 0, 3.85]], "born_charges_e": [{"site": "Ca1", "mean": 2.11, "tensor": [[2.16, -0.01, 0], [0.01, 2.16, 0], [0, 0, 1.99]]}, {"site": "Ca2", "mean": 1.85, "tensor": [[1.82, 0, 0], [0, 1.82, 0], [0, 0, 1.92]]}, {"site": "Mg", "mean": 1.87, "tensor": [[2.1, 0, 0], [0, 1.83, 0], [0, 0, 1.67]]}, {"site": "H1", "mean": -0.93, "tensor": [[-1.02, 0, 0], [0, -1.02, 0], [0, 0, -0.75]]}, {"site": "H2", "mean": -0.98, "tensor": [[-1.12, 0, 0], [0, -0.94, 0], [0, 0, -0.87]]}, {"site": "H3", "mean": -1.0, "tensor": [[-1.07, 0, 0], [0, -1.05, 0], [0, 0, -0.87]]}, {"site": "H4", "mean": -0.96, "tensor": [[-0.96, 0, 0.09], [0, -0.89, 0], [0.03, 0, -1.02]]}], "infrared_active_frequencies_cm-1": [153, 160, 205, 218, 224, 235, 523, 557, 730, 767, 784, 867, 910, 975, 1016, 1034, 1162, 1165, 1504, 1527], "permittivity_that_each_adds": [0.15, 0.72, 0.0, 0.0, 0.14, 1.56, 0.39, 4.17, 0.36, 0.54, 0.13, 0.38, 0.0, 0.09, 0.18, 0.01, 0.01, 0.11, 0.05, 0.01], "other_optical_frequencies_cm-1": [109, 149, 167, 245, 271, 290, 318, 570, 633, 733, 753, 809, 863, 876, 978, 984, 1078, 1138, 1212, 1269], "highest_polar_longitudinal_frequency_cm-1": 1540}, "structure": {"cell": {"a": 6.208, "c": 6.859}, "sites": [["Ca", "2c", "1/3", "2/3", 0], ["Ca", "2e", 0, 0, 0.2334], ["Mg", "3g", 0.4419, 0, 0.5], ["H", "2d", "1/3", "2/3", 0.5], ["H", "3f", 0.7372, 0, 0], ["H", "3g", 0.7691, 0, 0.5], ["H", "6i", 0.3883, 0, 0.2247]], "relaxed_in": "r²SCAN", "starting_structure": "a calculated one from the Materials Project"}, "ground_state": {"method": "r²SCAN", "program": "dft", "energy_above_hull_meV_per_atom": 1, "magnetic_order": "none"}, "notes_on_the_results": {"notes": ["Of the 9.01 that the ions add to the mean permittivity, 4.17 comes from the vibration at 557 cm⁻¹ (kinetic energy 92% H) and 1.56 from that at 235 cm⁻¹ (80% Mg and 13% Ca). The lowest vibration that adds 0.1 or more is at 153 cm⁻¹ (55% Mg and 43% Ca), and adds 0.15. The polar vibrations' mean frequency, weighted by what each adds and taken over inverse squares, is 329 cm⁻¹.", "The lowest optical vibration's kinetic energy is 90% Ca, and the highest one's 99% H."]}, "run_times": {"this_property": ["r²SCAN DFPT Γ-point phonons, permittivity and Born charges with their ground state (21 atoms, 4×4×4 k-mesh, further k-points of its own for the field's response): 32 s on 16 vCPUs (AMD EPYC)."]}}